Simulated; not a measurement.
{"material": "Rh(111) on C(111) (diamond structure)", "family": "metal films on covalent crystals", "design": {"metal": "Rh(111)", "substrate": "diamond(111)"}, "interface": "Rh(111) on C(111) (diamond structure)", "metal_structure": "fcc", "model": "A clean film on a clean face, at 0 K. It is strained to a common cell with at least six of its atoms to a layer, and never to a smaller one or a multiple of that, even where the two lattices match, so it usually meets the face at many different sites. The work of adhesion is the work to part them, or twice the metal's surface energy if that is less. The contact angle follows from it by the Young–Dupré equation.", "method": "r²SCAN+rVV10 with PAW at 450 eV, in the DFT code. The learned potential PET-MAD searched for the face's reconstruction and the film's placing, and DFT relaxed the lowest that it found, with the ceramic's lower half held and the film's outer layers rigid. There is no dipole correction. The ceramic's surface energy is for a slab 32 Å thick, with four times the layers of the one under the film and all its atoms free, by r²SCAN+rVV10, with its own PAW datasets and a smooth cutoff centred on 450 eV, with a dipole correction and 0.05 eV of smearing. A slab half as thick gives the same within 1%. Each material's crystal, the ceramic's surface energy, the metal's and an insulator's band edges were calculated once beforehand, and aren't among this design's timed runs. The crystals and edges are from the DFT code, and a surface energy whose method isn't given above is from the DFT code.", "check_against_measurements": {"summary": "This method failed its check. The work of adhesion was compared with published wetting, mostly read at second hand. Nearly all is of liquid drops, whose works were divided by 0.78, the median ratio of the liquids' measured tensions to the calculated surface energies. On 27 pairs, changes were 0.65 J/m² off, where 0.45 was allowed and predicting none gives 0.61, and the values were 0.7 J/m² too high on average, perhaps because the measured faces were oxidised. Changes of metal on one crystal were 0.44 off, against 0.70, and changes of crystal 0.92, against 0.36. The angle was not scored, and the height and the barrier are unchecked. Only six of the listed crystals were compared, and no film of Sb, Bi or a compound.", "properties": {}}, "known_limit": "The work to part is the strained film's, while the metal's surface energy is the unstrained one. The contact angle, the cap on the work of adhesion and any interface energy therefore mix the two, and may be biased where the strain changes the film's area by over 5%, as it does in this cell. The size of that bias wasn't calculated.", "caution": "Some of these results are doubtful; see the notes after them.", "work_of_adhesion_J_per_m2": 2.71, "work_to_part_J_per_m2": 2.71, "work_to_part_before_sides_relax_J_per_m2": 3.53, "work_to_part_by_PET_MAD_J_per_m2": 2.05, "given_back_as_sides_relax_J_per_m2": {"film": 0.16, "ceramic": 0.66}, "contact_angle_degrees": 89, "metal_surface_energy_J_per_m2": 2.67, "ceramic_surface_energy_mean_of_both_faces_J_per_m2": 4.15, "first_layer_above_highest_ceramic_atom_angstrom": 1.93, "first_layer_to_nearest_ceramic_atom": {"Rh–C": {"least_angstrom": 2.04, "mean_angstrom": 2.24, "film_atoms": 13, "film_atoms_near_the_least": 11, "near_means_within_angstrom": 0.35}}, "in_the_top_angstrom_of_a_cell_of_the_bare_face": "4 C", "area_angstrom2": 87.7, "film_principal_strains": [0.042, 0.042], "angle_as_laid_between_film_shortest_in_plane_bond_and_face_shortest_repeat_degrees": 13.9, "k_mesh": [3, 3, 1], "electron_barrier_with_HSE06_edges_eV": 4.0, "ceramic_HSE06_gap_on_its_mesh_eV": 5.34, "barrier_range_over_the_middle_atoms_eV": 0.31, "barrier_definition": "The bulk's HSE06 conduction edge, lined up on the electrostatic potential at the slab's middle atoms, less the slab's r²SCAN+rVV10 Fermi level. The range is the span of those atoms' line-ups. That span is between single sites of a thin, relaxed slab, and isn't the mean's error. In 173 test designs the innermost atoms alone moved the mean by at most about 0.25 eV.", "bulk_HSE06_and_r2SCAN_edges_seconds_on_16_CPUs": 7, "structure_relaxed_by_PET_MAD": {"cell_angstrom": [[5.032, 8.715, 0.0], [-10.064, 0.0, 0.0], [0.0, 0.0, 26.666]], "elements": ["C", "C", "C", "C", "C", "C", "C", "C", "C", "C", "C", "C", "C", "C", "C", "C", "C", "C", "C", "C", "C", "C", "C", "C", "C", "C", "C", "C", "C", "C", "C", "C", "C", "C", "C", "C", "C", "C", "C", "C", "C", "C", "C", "C", "C", "C", "C", "C", "C", "C", "C", "C", "C", "C", "C", "C", "C", "C", "C", "C", "C", "C", "C", "C", "C", "C", "C", "C", "C", "C", "C", "C", "C", "C", "C", "C", "C", "C", "C", "C", "C", "C", "C", "C", "C", "C", "C", "C", "C", "C", "C", "C", "C", "C", "C", "C", "C", "C", "C", "C", "C", "C", "C", "C", "C", "C", "C", "C", "C", "C", "C", "C", "C", "C", "C", "C", "C", "C", "C", "C", "C", "C", "C", "C", "C", "C", "C", "C", "Rh", "Rh", "Rh", "Rh", "Rh", "Rh", "Rh", "Rh", "Rh", "Rh", "Rh", "Rh", "Rh", "Rh", "Rh", "Rh", "Rh", "Rh", "Rh", "Rh", "Rh", "Rh", "Rh", "Rh", "Rh", "Rh", "Rh", "Rh", "Rh", "Rh", "Rh", "Rh", "Rh", "Rh", "Rh", "Rh", "Rh", "Rh", "Rh", "Rh", "Rh", "Rh", "Rh", "Rh", "Rh", "Rh", "Rh", "Rh", "Rh", "Rh", "Rh", "Rh"], "positions_angstrom": [[-1.944, 1.123, 5.502], [-0.686, 3.302, 5.502], [0.572, 5.48, 5.502], [1.83, 7.659, 5.502], [-6.976, 1.123, 5.502], [-5.718, 3.302, 5.502], [-4.46, 5.48, 5.502], [-3.202, 7.659, 5.502], [-9.395, 1.068, 6.195], [-8.137, 3.247, 6.195], [-6.88, 5.425, 6.195], [-5.622, 7.604, 6.195], [-4.364, 1.068, 6.195], [-3.106, 3.247, 6.195], [-1.848, 5.425, 6.195], [-0.59, 7.604, 6.195], [-3.169, 0.378, 5.5], [-1.911, 2.557, 5.5], [-0.653, 4.736, 5.5], [0.605, 6.915, 5.5], [-8.201, 0.378, 5.5], [-6.943, 2.557, 5.5], [-5.685, 4.736, 5.5], [-4.427, 6.915, 5.5], [-0.758, 0.439, 6.2], [0.5, 2.618, 6.2], [1.758, 4.796, 6.2], [3.016, 6.975, 6.2], [-5.79, 0.439, 6.2], [-4.532, 2.618, 6.2], [-3.274, 4.796, 6.2], [-2.016, 6.975, 6.2], [-3.836, 0.762, 7.734], [-2.578, 2.941, 7.734], [-1.32, 5.12, 7.734], [-0.063, 7.299, 7.734], [-8.868, 0.762, 7.734], [-7.61, 2.941, 7.734], [-6.352, 5.12, 7.734], [-5.094, 7.299, 7.734], [-1.221, 0.705, 7.754], [0.037, 2.884, 7.754], [1.295, 5.063, 7.754], [2.553, 7.242, 7.754], [-6.253, 0.705, 7.754], [-4.995, 2.884, 7.754], [-3.737, 5.063, 7.754], [-2.479, 7.242, 7.754], [-5.032, 0.0, 8.259], [-3.774, 2.179, 8.259], [-2.516, 4.358, 8.259], [-1.258, 6.537, 8.259], [0.0, 0.0, 8.259], [1.258, 2.179, 8.259], [2.516, 4.358, 8.259], [3.774, 6.537, 8.259], [-2.516, 0.0, 8.259], [-1.258, 2.179, 8.259], [-0.0, 4.358, 8.259], [1.258, 6.537, 8.259], [-7.548, 0.0, 8.259], [-6.29, 2.179, 8.259], [-5.032, 4.358, 8.259], [-3.774, 6.537, 8.259], [-5.036, 0.002, 9.911], [-3.778, 2.18, 9.907], [-2.519, 4.36, 9.911], [-1.262, 6.541, 9.913], [-0.001, 0.002, 9.909], [1.254, 2.183, 9.913], [2.513, 4.36, 9.909], [3.773, 6.537, 9.907], [-2.52, 0.002, 9.738], [-1.264, 2.184, 9.743], [-0.01, 4.365, 9.748], [1.25, 6.541, 9.74], [-7.556, 0.006, 9.745], [-6.3, 2.183, 9.742], [-5.039, 4.362, 9.74], [-3.779, 6.542, 9.744], [-2.463, 1.42, 10.309], [-1.21, 3.604, 10.321], [0.046, 5.787, 10.321], [1.31, 7.959, 10.311], [-7.503, 1.428, 10.322], [-6.238, 3.602, 10.309], [-4.98, 5.781, 10.317], [-3.725, 7.962, 10.322], [-0.046, 1.481, 10.343], [1.21, 3.662, 10.344], [2.468, 5.839, 10.337], [3.731, 8.013, 10.339], [-5.083, 1.48, 10.337], [-3.823, 3.658, 10.335], [-2.562, 5.84, 10.347], [-1.307, 8.021, 10.348], [-3.086, 1.769, 12.645], [-1.846, 3.958, 12.713], [-0.537, 6.177, 12.777], [0.714, 8.351, 12.675], [-8.155, 1.798, 12.749], [-6.891, 3.97, 12.618], [-5.585, 6.1, 12.758], [-4.353, 8.302, 12.775], [-0.528, 1.749, 11.841], [0.719, 3.948, 11.862], [1.995, 6.117, 11.835], [3.262, 8.273, 11.831], [-5.571, 1.764, 11.853], [-4.297, 3.93, 11.836], [-3.025, 6.116, 11.846], [-1.785, 8.304, 11.847], [-4.391, 1.102, 12.611], [-3.152, 3.269, 12.639], [-1.899, 5.483, 12.762], [-0.653, 7.695, 12.769], [-9.519, 1.107, 12.77], [-8.2, 3.295, 12.672], [-6.947, 5.436, 12.671], [-5.712, 7.611, 12.759], [-1.953, 1.122, 11.827], [-0.71, 3.314, 11.853], [0.549, 5.511, 11.845], [1.818, 7.668, 11.824], [-7.018, 1.144, 11.848], [-5.732, 3.309, 11.837], [-4.471, 5.485, 11.835], [-3.234, 7.678, 11.842], [-5.05, 12.603, 14.843], [-5.575, 9.984, 14.678], [-6.516, 7.428, 14.72], [-2.326, 13.27, 14.546], [-7.673, 12.001, 14.615], [-8.673, 9.32, 14.507], [-4.437, 15.177, 14.696], [-10.476, 11.312, 14.818], [-11.253, 8.443, 14.702], [-7.091, 14.603, 14.783], [-2.998, 10.579, 14.795], [-13.93, 7.971, 14.763], [-9.82, 14.122, 14.656], [-3.854, 13.755, 16.848], [-4.646, 11.07, 16.904], [-5.451, 8.418, 16.894], [-1.221, 14.45, 16.846], [-6.618, 13.062, 16.895], [-7.385, 10.375, 16.794], [-8.18, 7.747, 16.794], [-9.293, 12.424, 16.846], [-10.08, 9.724, 16.858], [-10.86, 7.033, 16.898], [-11.987, 11.78, 16.886], [-12.766, 9.058, 16.892], [-8.57, 15.077, 16.883], [-2.729, 14.874, 18.979], [-3.503, 12.192, 18.979], [-4.277, 9.51, 18.979], [-5.051, 6.829, 18.979], [-5.438, 14.203, 18.979], [-6.212, 11.522, 18.979], [-6.986, 8.84, 18.979], [-8.148, 13.533, 18.979], [-8.922, 10.851, 18.979], [-9.696, 8.17, 18.979], [-10.857, 12.862, 18.979], [-11.631, 10.181, 18.979], [-12.405, 7.499, 18.979], [-5.051, 12.639, 21.166], [-5.825, 9.957, 21.166], [-6.599, 7.276, 21.166], [-2.342, 13.31, 21.166], [-7.761, 11.969, 21.166], [-8.535, 9.287, 21.166], [-4.277, 15.321, 21.166], [-10.47, 11.298, 21.166], [-11.244, 8.616, 21.166], [-6.986, 14.65, 21.166], [-3.116, 10.628, 21.166], [-13.954, 7.946, 21.166], [-9.696, 13.98, 21.166]]}, "structure_relaxed_by_DFT": {"cell_angstrom": [[5.032, 8.715, 0.0], [-10.064, 0.0, 0.0], [0.0, 0.0, 26.666]], "elements": ["C", "C", "C", "C", "C", "C", "C", "C", "C", "C", "C", "C", "C", "C", "C", "C", "C", "C", "C", "C", "C", "C", "C", "C", "C", "C", "C", "C", "C", "C", "C", "C", "C", "C", "C", "C", "C", "C", "C", "C", "C", "C", "C", "C", "C", "C", "C", "C", "C", "C", "C", "C", "C", "C", "C", "C", "C", "C", "C", "C", "C", "C", "C", "C", "C", "C", "C", "C", "C", "C", "C", "C", "C", "C", "C", "C", "C", "C", "C", "C", "C", "C", "C", "C", "C", "C", "C", "C", "C", "C", "C", "C", "C", "C", "C", "C", "C", "C", "C", "C", "C", "C", "C", "C", "C", "C", "C", "C", "C", "C", "C", "C", "C", "C", "C", "C", "C", "C", "C", "C", "C", "C", "C", "C", "C", "C", "C", "C", "Rh", "Rh", "Rh", "Rh", "Rh", "Rh", "Rh", "Rh", "Rh", "Rh", "Rh", "Rh", "Rh", "Rh", "Rh", "Rh", "Rh", "Rh", "Rh", "Rh", "Rh", "Rh", "Rh", "Rh", "Rh", "Rh", "Rh", "Rh", "Rh", "Rh", "Rh", "Rh", "Rh", "Rh", "Rh", "Rh", "Rh", "Rh", "Rh", "Rh", "Rh", "Rh", "Rh", "Rh", "Rh", "Rh", "Rh", "Rh", "Rh", "Rh", "Rh", "Rh"], "positions_angstrom": [[-1.944, 1.123, 5.502], [-0.686, 3.302, 5.502], [0.572, 5.48, 5.502], [1.83, 7.659, 5.502], [-6.976, 1.123, 5.502], [-5.718, 3.302, 5.502], [-4.46, 5.48, 5.502], [-3.202, 7.659, 5.502], [-9.395, 1.068, 6.195], [-8.137, 3.247, 6.195], [-6.88, 5.425, 6.195], [-5.622, 7.604, 6.195], [-4.364, 1.068, 6.195], [-3.106, 3.247, 6.195], [-1.848, 5.425, 6.195], [-0.59, 7.604, 6.195], [-3.169, 0.378, 5.5], [-1.911, 2.557, 5.5], [-0.653, 4.736, 5.5], [0.605, 6.915, 5.5], [-8.201, 0.378, 5.5], [-6.943, 2.557, 5.5], [-5.685, 4.736, 5.5], [-4.427, 6.915, 5.5], [-0.758, 0.439, 6.2], [0.5, 2.618, 6.2], [1.758, 4.796, 6.2], [3.016, 6.975, 6.2], [-5.79, 0.439, 6.2], [-4.532, 2.618, 6.2], [-3.274, 4.796, 6.2], [-2.016, 6.975, 6.2], [-3.836, 0.762, 7.734], [-2.578, 2.941, 7.734], [-1.32, 5.12, 7.734], [-0.063, 7.299, 7.734], [-8.868, 0.762, 7.734], [-7.61, 2.941, 7.734], [-6.352, 5.12, 7.734], [-5.094, 7.299, 7.734], [-1.221, 0.705, 7.754], [0.037, 2.884, 7.754], [1.295, 5.063, 7.754], [2.553, 7.242, 7.754], [-6.253, 0.705, 7.754], [-4.995, 2.884, 7.754], [-3.737, 5.063, 7.754], [-2.479, 7.242, 7.754], [-5.032, 0.0, 8.259], [-3.774, 2.179, 8.259], [-2.516, 4.358, 8.259], [-1.258, 6.537, 8.259], [0.0, 0.0, 8.259], [1.258, 2.179, 8.259], [2.516, 4.358, 8.259], [3.774, 6.537, 8.259], [-2.516, 0.0, 8.259], [-1.258, 2.179, 8.259], [0.0, 4.358, 8.259], [1.258, 6.537, 8.259], [-7.548, 0.0, 8.259], [-6.29, 2.179, 8.259], [-5.032, 4.358, 8.259], [-3.774, 6.537, 8.259], [-5.035, 0.0, 9.907], [-3.776, 2.177, 9.904], [-2.518, 4.359, 9.907], [-1.261, 6.54, 9.909], [0.0, -0.001, 9.905], [1.255, 2.181, 9.908], [2.513, 4.359, 9.907], [3.774, 6.535, 9.903], [-2.52, 0.0, 9.734], [-1.263, 2.183, 9.738], [-0.01, 4.365, 9.743], [1.249, 6.541, 9.736], [-7.557, 0.005, 9.74], [-6.3, 2.183, 9.739], [-5.04, 4.361, 9.738], [-3.781, 6.541, 9.74], [-2.459, 1.417, 10.31], [-1.208, 3.603, 10.32], [0.047, 5.786, 10.322], [1.311, 7.957, 10.312], [-7.501, 1.425, 10.318], [-6.239, 3.6, 10.312], [-4.979, 5.779, 10.317], [-3.725, 7.96, 10.32], [-0.046, 1.479, 10.342], [1.207, 3.662, 10.346], [2.467, 5.839, 10.338], [3.731, 8.011, 10.339], [-5.084, 1.479, 10.339], [-3.824, 3.657, 10.336], [-2.563, 5.84, 10.346], [-1.308, 8.02, 10.346], [-3.086, 1.768, 12.629], [-1.848, 3.959, 12.693], [-0.548, 6.177, 12.762], [0.712, 8.348, 12.671], [-8.15, 1.791, 12.709], [-6.893, 3.969, 12.619], [-5.588, 6.098, 12.743], [-4.349, 8.297, 12.76], [-0.522, 1.744, 11.839], [0.725, 3.942, 11.855], [1.998, 6.112, 11.833], [3.266, 8.268, 11.83], [-5.567, 1.758, 11.848], [-4.292, 3.926, 11.835], [-3.023, 6.112, 11.841], [-1.783, 8.3, 11.843], [-4.38, 1.093, 12.607], [-3.142, 3.264, 12.634], [-1.898, 5.481, 12.737], [-0.65, 7.691, 12.753], [-9.505, 1.096, 12.758], [-8.195, 3.279, 12.676], [-6.945, 5.431, 12.667], [-5.706, 7.604, 12.749], [-1.949, 1.116, 11.818], [-0.706, 3.309, 11.844], [0.552, 5.507, 11.841], [1.821, 7.665, 11.821], [-7.015, 1.139, 11.836], [-5.729, 3.305, 11.838], [-4.468, 5.481, 11.834], [-3.23, 7.673, 11.838], [-5.027, 12.624, 14.793], [-5.61, 9.996, 14.68], [-6.492, 7.411, 14.707], [-2.294, 13.306, 14.561], [-7.686, 12.016, 14.623], [-8.63, 9.356, 14.51], [-4.392, 15.227, 14.687], [-10.455, 11.34, 14.777], [-11.242, 8.501, 14.69], [-7.038, 14.613, 14.753], [-3.016, 10.631, 14.745], [-13.924, 7.984, 14.754], [-9.77, 14.113, 14.662], [-3.866, 13.781, 16.831], [-4.652, 11.097, 16.882], [-5.45, 8.429, 16.879], [-1.201, 14.449, 16.836], [-6.588, 13.074, 16.87], [-7.372, 10.394, 16.781], [-8.172, 7.767, 16.77], [-9.3, 12.455, 16.843], [-10.094, 9.769, 16.854], [-10.852, 7.061, 16.871], [-11.984, 11.78, 16.86], [-12.773, 9.092, 16.858], [-8.551, 15.112, 16.854], [-2.721, 14.896, 18.946], [-3.495, 12.214, 18.946], [-4.269, 9.533, 18.946], [-5.043, 6.851, 18.946], [-5.43, 14.226, 18.946], [-6.205, 11.544, 18.946], [-6.979, 8.862, 18.946], [-8.14, 13.555, 18.946], [-8.914, 10.874, 18.946], [-9.688, 8.192, 18.946], [-10.849, 12.885, 18.946], [-11.624, 10.203, 18.946], [-12.398, 7.522, 18.946], [-5.044, 12.661, 21.133], [-5.818, 9.98, 21.133], [-6.592, 7.298, 21.133], [-2.334, 13.332, 21.133], [-7.753, 11.991, 21.133], [-8.527, 9.309, 21.133], [-4.269, 15.343, 21.133], [-10.462, 11.321, 21.133], [-11.236, 8.639, 21.133], [-6.979, 14.673, 21.133], [-3.108, 10.65, 21.133], [-13.946, 7.968, 21.133], [-9.688, 14.002, 21.133]]}, "notes_on_the_results": {"warnings": ["The ceramic's top, from which the height is taken, is at its highest C, and 0.20 Å above the bare face's. Of the atoms in its outer 1 Å, 12 of 32 C have risen by 0.11 to 0.21 Å. The rest have kept their heights within 0.1 Å.", "The film lies on a thinner slab than the surface energy is for, and wasn't tried on a thicker one."]}, "run_times": ["search of a film's placings with PET-MAD (180 atoms): 128 s on 16 vCPUs (AMD EPYC).", "r²SCAN+rVV10 relaxation of a slab, 5 runs (52 to 180 atoms): 73 to 387 s each on 16 vCPUs (Intel Xeon).", "r²SCAN+rVV10 levels of a slab (180 atoms): 139 s on 16 vCPUs (Intel Xeon)."]}